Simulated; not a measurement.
{"fragment": "Ti(CH3)Cl3", "formula": "TiCH3Cl3", "face": "C54-TiSi₂(131)", "about": "Part of a network of reactions for the thermal atomic layer deposition of TiSi2 on itself. The slab was cut from the crystal at rev-vdW-DF2's lattice (a = 4.805, b = 8.267, c = 8.541 Å), and is 7.5 Å thick, with its lowest 50% of atoms held and Si and Ti outermost. In rev-vdW-DF2 its surface energy is 10% above that of the lowest face that was tried, (111), at chemical potentials midway between those of the film's equilibria with its two neighbouring solids. In rev-vdW-DF2's tests of this slab with Cl, CO and an adatom, a finer k-mesh than the energies' moved an energy of adsorption by up to 0.01 eV (0.8%), a wider cell (where the site was the same) by 0.008 eV (0.5%), and more held layers by 0.01 eV (0.7%), where the percentages are of those energies' mean size. By rev-vdW-DF2's static energies this ending would take up more Si even at the film's Si-poor limit, so a lone fragment here binds to a face that would probably be partly covered. The film is taken to be this form of the crystal, though it may grow in another, or be amorphous.", "method": "Plane-wave PAW DFT. rev-vdW-DF2 made the structures and vibrations, from starts that learned potentials proposed, and r²SCAN+rVV10, optB88-vdW and RPBE are single points on those structures. optB88-vdW is close kin to rev-vdW-DF2, so their agreement shows little, and RPBE has no dispersion, so it binds large fragments too weakly. A star marks what is adsorbed. Each fragment is alone in its cell on a clean face, where a film that grows is crowded and rough. Energies are electronic, with no zero-point energy unless they say so. The slab is Ti24Si48, with its lowest 36 atoms held, in a cell of 1.11 nm² by 25 Å, with a dipole correction. Its k-mesh is 2×2 shifted for structures and 3×3 shifted for energies, which are extrapolated from a Gaussian smearing of 0.2 eV. Each energy had a search for lower electronic states. rev-vdW-DF2's also tested for a magnet, and the other methods have spin only where it found one. Free molecules and solids were relaxed in rev-vdW-DF2 too, in cells and meshes of their own, and each method has one cutoff for them and the slab. Atoms count as bonded within 1.22 times the sum of their covalent radii plus 0.1 Å, and hollows of different stacking aren't told apart. Wavenumbers are with the slab held still, so by the reduced mass the stretch of a bond to one of its atoms is too low, by up to about half where that atom is much the lighter.", "search": "The learned potential PET-MAD relaxed 112 starts, which were made by bringing the free molecule down onto the face, and as that could put its centre on the slab, 72 more that were docked. It then tried 96 changes to the lowest. Another learned potential relaxed 144 more starts. DFT relaxed 5 of the proposed structures.", "known_errors": ["Against 9 binding energies of H, O and small molecules on Ru, Rh and Ir, derived from measurements, the mean absolute error was 0.33 eV (29% of the mean size) in rev-vdW-DF2, 0.49 (43%) in r²SCAN+rVV10, 0.33 (29%) in optB88-vdW and 0.29 (25%) in RPBE. In rev-vdW-DF2, all of them were too strong. RPBE's error is mostly that of NH₃ and two alkanes, which it binds too weakly or not at all. In rev-vdW-DF2, 7 differences between them of over 0.2 eV (0.61 on average) were 25% off, and 100% had the right sign. So rev-vdW-DF2 missed our pass mark (0.2 eV and 25%, with differences under 50% off and 85% right in sign). Trends between faces are barely tested. No measured case had a halogen, a precursor or a large ligand, or was on Mo or a compound.", "In all 26 whole reactions that were checked against tabulated enthalpies (of metal halides, carbonyls and RuO₄), all four methods put the way from the gaseous precursor to the film too far uphill, by a mean 1.6 to 1.9 eV a molecule (47% to 57% of the mean size). Their spread doesn't show this error, and how it's shared among the steps is unknown.", "A random 75 early fragments were searched again, about three times as hard and from another seed. In rev-vdW-DF2 that found a state over 0.1 eV lower (3% of a mean formation energy) in 6 of them, by at most 0.8 eV. The larger ones among them had had about 50 to 65 starts on PET-MAD, where later ones have 112."], "first_starts_that_became_something_else_on_PET-MAD": {"Ti(CH3)Cl2* + Cl*": 23, "TiCl3* + CH3*": 1}, "adsorption_energy_eV": {"reaction": "Ti(CH3)Cl3(g) → Ti(CH3)Cl3*", "rev-vdW-DF2": -3.15, "r²SCAN+rVV10": -3.23, "optB88-vdW": -3.13, "RPBE": -1.48, "range": "1.75 eV, 64% of their mean size (0.10 eV without RPBE)", "signs": "agree"}, "formation_energy_eV": {"reaction": "Ti(solid) + CH4(g) + 3 HCl(g) → Ti(CH3)Cl3* + 2 H2(g)", "rev-vdW-DF2": -6.08, "r²SCAN+rVV10": -6.39, "optB88-vdW": -6.3, "RPBE": -4.3, "range": "2.09 eV, 36% of their mean size (0.31 eV without RPBE)", "signs": "agree"}, "desorption": {"about": "Whole, by detailed balance with an ideal gas, assuming that every collision sticks with no barrier, on 15 sites a nm². It may react sooner. The adsorbate's atoms vibrate harmonically on a rigid slab, with imaginary modes and those under 50 cm⁻¹ raised to that, which understates the entropy of what is loosely bound.", "°C": [200, 300, 400], "rev-vdW-DF2_zero_point_change_on_adsorbing_eV": 0.05, "free_energy_of_adsorption_at_10_Pa_eV": {"rev-vdW-DF2": [-1.67, -1.38, -1.09], "r²SCAN+rVV10": [-1.76, -1.47, -1.18], "optB88-vdW": [-1.66, -1.37, -1.08], "RPBE": [-0.01, 0.28, 0.58]}, "log10_rate_constant_per_s": {"rev-vdW-DF2": [-14.0, -8.4, -4.4], "r²SCAN+rVV10": [-15.0, -9.1, -5.1], "optB88-vdW": [-13.9, -8.3, -4.3], "RPBE": [3.7, 6.2, 8.0], "range": [18.7, 15.3, 13.1], "range_without_RPBE": [1.1, 0.8, 0.8]}}, "in_rev-vdW-DF2": {"bonded": "Ti to 3 Si and 2 Ti; C to 1 Ti; Cl to 1 Ti; Cl to 2 Ti", "bonds_to_the_slab_Å": {"Ti1–Si(s)": [2.59, 2.77, 2.9], "Ti1–Ti(s)": [2.87, 3.22], "C2–Ti(s)": [2.37], "Cl6–Ti(s)": [2.36], "Cl8–Ti(s)": [2.55, 2.65]}, "own_bonds_Å": {"Ti1–C2": 2.28, "C2–H3": 1.11, "C2–H4": 1.12, "C2–H5": 1.1, "Ti1–Cl6": 2.47, "Ti1–Cl7": 2.25, "Ti1–Cl8": 2.63}, "bader_charge_e": -0.8, "bader_charges_e": {"Ti1": 1.54, "C2": -0.48, "H3": 0.02, "H4": -0.04, "H5": 0.03, "Cl6": -0.64, "Cl7": -0.57, "Cl8": -0.66}, "work_function_eV": {"clean": 4.38, "with_it": 4.92}, "d_band_centre_of_the_bonded_atoms_when_clean_eV": 1.04, "largest_move_of_a_slab_atom_Å": 0.24, "wavenumbers_cm-1": "56 70 96 101 136 146 156 187 209 227 249 265 296 320 379 401 598 689 1217 1310 1400 2764 2902 3022", "poses_and_their_eV_above_it_on_the_structures_mesh": [["Ti to 3 Si and 2 Ti; C to 1 Ti; Cl to 1 Ti; Cl to 2 Ti", 0.0], ["Ti to 3 Si and 2 Ti; Cl to 1 Ti (×2); Cl to 2 Ti", 0.1]], "structure_Å": "Ti1 0.00 0.00 1.71; C2 1.60 1.53 2.27; H3 1.65 1.01 3.25; H4 2.68 1.72 2.04; H5 1.14 2.51 2.41; Cl6 -0.95 -2.18 2.35; Cl7 -1.45 1.07 3.06; Cl8 2.34 -1.20 1.82; Si(s) 0.71 -1.14 -0.71; Si(s) -1.89 0.02 -0.49; Si(s) -0.30 1.89 -0.04; Ti(s) -1.33 -2.41 0.04; Ti(s) 2.30 0.73 0.15; Ti(s) 3.19 -2.15 -0.50"}, "doubts": ["Some of these results are doubtful; see the notes after them."], "notes_on_the_results": {"doubts": ["In DFT 3 of its 5 starts didn't stay whole, and the lowest of those became TiCl3* + CH3*, so this minimum may be a high and short-lived one, whose energy is no guide to how strongly the face binds it."]}, "run_times": ["a search for a fragment's poses with the learned potential PET-MAD (80 atoms): 1,080 s on 16 vCPUs (AMD EPYC).", "relaxations with a learned potential, and not DFT (80 atoms): 35 s on one shared H100.", "rev-vdW-DF2 relaxation of a slab, 6 runs (72 to 80 atoms): 31 to 681 s each on 16 vCPUs (AMD EPYC, Intel Xeon).", "rev-vdW-DF2 single point on a slab, with a search for lower electronic states, 4 runs (72 to 80 atoms): 14 to 407 s each on 16 vCPUs (AMD EPYC, Intel Xeon).", "r²SCAN+rVV10 single point on a slab, with a search for lower electronic states, 2 runs (72 to 80 atoms): 104 to 309 s each on 16 vCPUs (AMD EPYC, Intel Xeon).", "optB88-vdW single point on a slab, with a search for lower electronic states, 2 runs (72 to 80 atoms): 31 to 45 s each on 16 vCPUs (AMD EPYC).", "RPBE single point on a slab, with a search for lower electronic states, 2 runs (72 to 80 atoms): 40 to 47 s each on 16 vCPUs (Intel Xeon).", "rev-vdW-DF2 force constants of an adsorbate by finite differences in the DFT code, 2 runs (80 atoms): 293 to 917 s each on 16 vCPUs (AMD EPYC, Intel Xeon)."]}